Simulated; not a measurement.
{"formula": "MgPd3Al2", "space_group": "P4/mmm", "property": "electric field gradients and quadrupole couplings", "method": {"name": "r²SCAN", "program": "our DFT code", "known_error": "In our tests on 74 crystals, 83 quadrupole couplings of various elements lay typically 10% from the measured ones, and within 25% four times in five, though small ones can be far off."}, "notes": ["The gradients are for atoms at rest. Vzz is the tensor's principal value of largest size. A coupling is the size of eQVzz/h, for the isotope's tabulated quadrupole moment Q (Stone, IAEA, INDC(NDS)-0833, 2021). A site's number counts its element's sites in the structure's order."], "caution": "Some of these results are doubtful; see the notes after them.", "structure": {"cell": {"a": 3.039, "c": 9.612}, "sites": [["Mg", "1a", 0, 0, 0], ["Pd", "1d", 0.5, 0.5, 0.5], ["Pd", "2h", 0.5, 0.5, 0.189], ["Al", "2g", 0, 0, 0.3375]], "relaxed_in": "r²SCAN", "starting_structure": "a calculated one from the Alexandria database"}, "values": {"sites": {"Mg": {"Vzz_1e21_V_per_m2": -0.46, "asymmetry": 0.0, "isotope": "25Mg", "quadrupole_coupling_size_MHz": 2.23, "highest_NQR_line_MHz": 0.668}, "Pd1": {"Vzz_1e21_V_per_m2": -0.88, "asymmetry": 0.0, "isotope": "105Pd", "quadrupole_coupling_size_MHz": 14.1, "highest_NQR_line_MHz": 4.24}, "Pd2": {"Vzz_1e21_V_per_m2": 1.03, "asymmetry": 0.0, "isotope": "105Pd", "quadrupole_coupling_size_MHz": 16.4, "highest_NQR_line_MHz": 4.93}, "Al": {"Vzz_1e21_V_per_m2": -0.01}}}, "ground_state": {"method": "r²SCAN", "program": "our DFT code", "energy_above_hull_meV_per_atom": 3, "magnetic_order": "none"}, "notes_on_the_results": {"notes": ["By Löwdin's projections, Al's p orbital along the axis of Vzz holds 0.84 electrons, and the two across it 0.76 each on average. These counts move charge from anions to cations, so they compare only between sites with like neighbours, and to about 0.03 electron. In our tests an imbalance of under 0.2 electron followed the gradient poorly.", "The gradient at Pd1 and Pd2 is what is left of large parts that cancel. In our repeats of gradients over 0.3 × 10²¹ V/m² that passed our other checks, our DFT code's and VASP's sizes differed by over a quarter at 3 of 36 sites of Pd and 12 of 55 of Pt.", "At Mg, Pd1 and Pd2, a coarser mesh of k-points may change the gradient by up to a quarter, or by 0.04 × 10²¹ V/m² where it is small.", "At Al the asymmetry comes out as 0.00, with Vzz along c, and 27Al's coupling and highest NQR line as 0.034 and 0.01 MHz. Only Vzz is given as a value, and it shows only that the gradient is near zero, since in a metal so small a one may be mostly the k-mesh's noise."]}, "run_times": {"this_property": ["Our DFT code, r²SCAN single point with electric field gradients (6 atoms, 4,332 k-points): 9 s on 16 vCPUs (AMD EPYC).", "Our DFT code, r²SCAN single point with electric field gradients (6 atoms, 2,250 k-points): 16 s on 4 vCPUs (AMD EPYC).", "Our DFT code, r²SCAN single point (6 atoms, 972 k-points): 16 s on 4 vCPUs (AMD EPYC).", "Together these used 4.5 vCPU-minutes."]}}